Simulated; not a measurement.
{"formula": "K2Pd3As", "space_group": "R-3m", "property": "optical response and colour of a metal", "method": {"name": "r²SCAN", "program": "dft", "known_error": "In our tests on 21 metals, its reflectance near 633 nm missed the measured one by 4 percentage points in the median, but by 19 to 28 in copper, TiN and AuAl₂, and in an earlier test by 38 in VN."}, "notes": ["The spectrum is that of independent particles, without local fields or spin–orbit coupling. The free electrons' damping isn't calculated, but taken as 0.1 eV. The transitions between bands are smeared by 0.1 eV, and their lifetimes, which would smooth peaks and dips, are left out.", "A reflectance is a flat surface's at normal incidence, and the colour is that of its mirror reflection in daylight. They and ε are means over polarisations. The film is free-standing and has that mean ε, and the sunlight is AM1.5G. The sphere is far smaller than the wavelength, and a value for a range is a mean over photon energy.", "The lowest plasmon is taken as the first energy at which ε₁ rises through zero with an ε₂ under 2, or under 5 if that zero is sharp."], "values": {"unscreened_plasma_energy_of_free_electrons_eV": 3.53, "polarisation_of_plasmon_and_onset": "none, as they are those of the mean ε", "lowest_plasmon_eV": null, "interband_onset_eV": null, "reflectance_percent": {"450 nm": 42, "550 nm": 41, "633 nm": 39, "650 nm": 40}, "permittivity_at_633_nm": {"ε1": -0.72, "ε2": 11}, "interband_ε2": {"0.5 eV": 9.2, "0.75 eV": 26, "1 eV": 16, "1.25 eV": 10, "1.5 eV": 13, "2 eV": 10, "3 eV": 9.8, "5 eV": 4.2}, "plasmonic_quality_−ε1/ε2_at_633_nm": 0.06, "colour_CIELAB": {"L*": 70, "a*": -1, "b*": -2, "C*": 2}, "sunlight_absorbed_by_an_opaque_piece_percent": 54, "daylight_through_a_10_nm_film_percent": 42, "width_of_hyperbolic_range_eV": 0.0, "absorption_of_a_small_sphere_in_water_um2_per_um3": {"400 to 700 nm": 17, "700 to 1350 nm": 11}, "mean_interband_ε2_from_800_to_2500_nm": 16}, "structure": {"cell": {"a": 5.774, "c": 12.281}, "sites": [["K", "6c", 0, 0, 0.378], ["Pd", "9d", 0.5, 0, 0.5], ["As", "3a", 0, 0, 0]], "relaxed_in": "r²SCAN", "starting_structure": "a calculated one from the Alexandria database"}, "ground_state": {"method": "r²SCAN", "program": "dft", "energy_above_hull_meV_per_atom": 0, "magnetic_order": "none"}, "notes_on_the_results": {"notes": ["The mean ε₁ first rises through zero at 0.63 eV, but with an ε₂ of 24 that is too damped to count as a plasmon. The mean ε has no plasmon up to 24 eV.", "Up to 8 eV, the mean ε₂ of the transitions between bands has local peaks of 26 at 0.8 eV, 17 at 1.7 eV and 3.7 at 6.0 eV. It is already over 1 at 0.3 eV, the lowest energy that is looked at, so no onset is given.", "At 633 nm, by axis, ε is 4.2 + 5.5i across c and −11 + 22i along c. Depending on the polarisation, it reflects 25% across c and 66% along c, a contrast of 41 points.", "Between 0.5 and 5 eV, a small sphere of it in water absorbs with its most prominent peak at 1.25 eV, where its cross-section for each volume is 20 μm² per μm³ and ε is −2.9 + 4.6i for the polarisation that absorbs most. By 5 eV that cross-section has risen further, to 92. The sphere's plasmon needs ε₁ near −3.5 and a small ε₂.", "From 1.74 eV to 3.60 eV, ε₁ is negative for one polarisation and positive for another, and that is the widest of several such stretches. But to count as hyperbolic it has to be larger in size than ε₂ in both, and no such range is 0.05 eV wide. Within that stretch it comes nearest at 2.20 eV, where ε is 6.7 + 6.5i across c and −8.0 + 14i along c."]}, "run_times": {"this_property": ["r²SCAN single point with independent-particle optics (6 atoms, 8×8×8 k-mesh, 94 bands, k·p interpolation between the k-points): 67 s on 4 vCPUs (Intel Xeon)."]}}